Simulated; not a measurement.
{"formula": "CaB4O7", "space_group": "Pmn2_1", "property": "band gap under pressure", "method": {"name": "r²SCAN, from cells of slightly less and more volume with the shape and atoms relaxed, at 0 K", "program": "dft", "known_error": "In our tests of r²SCAN on nine mostly stiff crystals without moments, the gap's dE/d ln V was on average 1.0 eV from the measured one and its dE/dP 7 meV per GPa, though a soft crystal's error per GPa can be many times that."}, "notes": ["The remaining notes are on the crystal's structure and ground state.", "A real form can lie above another if it is made at high pressure or temperature. DFT can also misrank two forms, as r²SCAN puts rutile above anatase, and hcp Co above bcc.", "The gap in r²SCAN is typically 20 to 30% too narrow, by our tests."], "caution": "The crystal's structure or ground state is in some doubt; see the notes after the results.", "values": {"gap_slope_with_pressure_meV_per_GPa": 32.2, "gap_slope_with_log_volume_eV": -4.62, "least_direct_gap_slope_with_log_volume_eV": -3.9, "hydrostatic_bulk_modulus_GPa": 144}, "structure": {"cell": {"a": 10.583, "b": 4.367, "c": 4.192}, "sites": [["Ca", "2a", 0, 0.1955, 0], ["B", "4b", 0.1206, 0.6731, 0.4933], ["B", "4b", 0.2493, 0.8218, 0.0164], ["O", "2a", 0, 0.7831, 0.6033], ["O", "4b", 0.1336, 0.7229, 0.1529], ["O", "4b", 0.1378, 0.3522, 0.5704], ["O", "4b", 0.2251, 0.8629, 0.6571]], "relaxed_in": "r²SCAN", "starting_structure": "a calculated one from the Materials Project"}, "ground_state": {"method": "r²SCAN", "program": "dft", "energy_above_hull_meV_per_atom": 6, "band_gap_eV": 7.11, "magnetic_order": "none"}, "notes_on_the_results": {"notes": ["With 2% less and more volume (steps of 0.02 in ln V), and the shape and atoms relaxed, the pressure changes by +3.03 and −2.71 GPa, which is a bulk modulus of 144 GPa. Each 1% of volume changes a by 0.39%, b by 0.32% and c by 0.29%.", "The r²SCAN gap changes by +97 meV when squeezed and by −88 meV when stretched, so dE/d ln V is −4.62 eV and dE/dP is 32.2 meV per GPa.", "The least direct gap changes by +82 meV when squeezed and by −74 meV when stretched, so its dE/d ln V is −3.90 eV and its dE/dP is 27.2 meV per GPa.", "The remaining notes are on the crystal's structure and ground state.", "The crystal lies 6 meV per atom above another structure of this formula, one from the Materials Project in space group P2_1/c."]}, "run_times": {"this_property": ["r²SCAN relaxation in a fixed cell, 6 runs (24 atoms, 196 k-points): from 10 s (2 steps) to 25 s (5 steps) on 16 vCPUs (AMD EPYC), summing to 2.0 min.", "r²SCAN single point with band energies, 3 runs (24 atoms, 60 k-points, bands at 48 k-points): 8 to 9 s each on 16 vCPUs (AMD EPYC), summing to 26 s.", "Together these used 40 vCPU-minutes."]}}